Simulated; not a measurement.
{"formula": "Yb2MgSi2", "space_group": "P4/mbm", "property": "optical response and colour of a metal", "method": {"name": "r²SCAN", "program": "dft", "known_error": "In our tests on 21 metals, its reflectance near 633 nm missed the measured one by 4 percentage points in the median, but by 19 to 28 in copper, TiN and AuAl₂, and in an earlier test by 38 in VN."}, "notes": ["The spectrum is that of independent particles, without local fields or spin–orbit coupling. The free electrons' damping isn't calculated, but taken as 0.1 eV. The transitions between bands are smeared by 0.1 eV, and their lifetimes, which would smooth peaks and dips, are left out.", "A reflectance is a flat surface's at normal incidence, and the colour is that of its mirror reflection in daylight. They and ε are means over polarisations. The film is free-standing and has that mean ε, and the sunlight is AM1.5G. The sphere is far smaller than the wavelength, and a value for a range is a mean over photon energy. The dip is the lowest clear local minimum from 390 to 750 nm, and its place is only rough.", "These are the figures of the magnetic order that is given, and can change much with that order. The plasma energy and colour can be far off if the moments are false. Correlation, which makes the electrons of a narrow f band heavier, is left out, so the real plasma energies are probably lower. r²SCAN misplaces the f levels of Yb, so the transitions from or to them are unreliable.", "The lowest plasmon is taken as the first energy at which ε₁ rises through zero with an ε₂ under 2, or under 5 if that zero is sharp. The strongest peak of energy loss can lie far higher. Over 8 eV ε₁ often grazes zero, so the plasmon can be many eV wide, and another zero could have counted. Its energy hasn't been tested against measurement.", "The remaining notes are on the crystal's structure and ground state.", "r²SCAN binds trivalent Yb too weakly, by about 0.6 eV for each Yb atom beyond its usual error, and divalent YbCl₂ by 0.4, in our tests against measurement. It also puts Yb's filled 4f levels too high, which narrows the gap of a compound of divalent Yb or closes it."], "caution": "The crystal's structure or ground state is in some doubt; see the notes after the results.", "structure": {"cell": {"a": 7.148, "c": 4.251}, "sites": [["Yb", "4g", 0.1761, 0.6761, 0], ["Mg", "2b", 0, 0, 0.5], ["Si", "4h", 0.383, 0.883, 0.5]], "relaxed_in": "r²SCAN", "starting_structure": "a calculated one from the Materials Project"}, "values": {"unscreened_plasma_energy_of_free_electrons_eV": 2.25, "least_unscreened_plasma_energy_over_polarisations_eV": 2.0, "polarisation_of_plasmon_and_onset": "along c", "lowest_plasmon_eV": 14.73, "interband_onset_eV": null, "reflectance_percent": {"450 nm": 43, "550 nm": 41, "633 nm": 39, "650 nm": 39}, "permittivity_at_633_nm": {"ε1": 5.4, "ε2": 12}, "dip_in_reflectance": {"wavelength_nm": 600, "reflectance_percent": 39}, "interband_ε2": {"0.5 eV": 57, "0.75 eV": 31, "1 eV": 18, "1.25 eV": 12, "1.5 eV": 12, "2 eV": 12, "3 eV": 14, "5 eV": 7.3}, "colour_CIELAB": {"L*": 70, "a*": -2, "b*": -3, "C*": 3}, "sunlight_absorbed_by_an_opaque_piece_percent": 51, "daylight_through_a_10_nm_film_percent": 32, "width_of_hyperbolic_range_eV": 0.0, "absorption_of_a_small_sphere_in_water_um2_per_um3": {"400 to 700 nm": 14, "700 to 1350 nm": 9.6}, "mean_interband_ε2_from_800_to_2500_nm": 23}, "ground_state": {"method": "r²SCAN", "program": "dft", "energy_above_hull_meV_per_atom": 17, "magnetic_order": "antiferromagnetic"}, "notes_on_the_results": {"notes": ["The free electrons' plasma energy is 2.25 eV (2.0 across c and 2.6 along c). The plasmon is given for light polarised along c, where the crystal conducts best. That polarisation's ε₁ first rises through zero at 0.17 eV, but with an ε₂ of 327 that is too damped to count as a plasmon. The lowest zero that is sharp, or has little loss, is the plasmon at 14.73 eV.", "For light polarised along c, the ε₂ of the transitions between bands is already over 1 at 0.3 eV, the lowest energy that is looked at, so no onset is given. A clear window, in which it stays under 1 just above the plasmon, is looked for only where the plasmon lies under 5 eV.", "At 633 nm, by axis, ε is 6.9 + 15i across c and 2.4 + 6.3i along c. Depending on the polarisation, it reflects 44% across c and 29% along c, a contrast of 16 points by the unrounded values.", "The absorption of a small sphere of it in water has no strong, clear peak between 0.5 and 5 eV, but rises to 75 μm² per μm³ by 5 eV. The sphere's plasmon needs ε₁ near −3.5 and a small ε₂.", "From 3.07 eV to 4.45 eV, ε₁ is negative for one polarisation and positive for another, and that is the widest of several such stretches. But to count as hyperbolic it has to be larger in size than ε₂ in both, and no such range is 0.05 eV wide. Within that stretch it comes nearest at 4.34 eV, where ε is −3.0 + 9.9i across c and 5.1 + 15i along c.", "The remaining notes are on the crystal's structure and ground state.", "DFT often gives a metal weak moments that the real one lacks, so this one's may not be real.", "Spin–orbit coupling takes the ground state's density of states at the Fermi level from 1.47 to 2.13 per eV per atom. So large a change may come from a sharp peak, and is then unreliable.", "Spin–orbit coupling takes the ground state's largest spin moment from 0.32 to 0.21 μB."]}, "run_times": {"this_property": ["r²SCAN single point with independent-particle optics (10 atoms, 400 k-points, 82 empty bands, spin-polarised): 48 min on 16 vCPUs (AMD EPYC)."]}}